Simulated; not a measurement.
{"formula": "Bi2Ga4O9", "space_group": "Pbam", "property": "the elastic constants, and the bulk, shear and Young's moduli", "method": {"name": "small strains, starting from the crystal as relaxed in r²SCAN+D4", "program": "our DFT code", "run_in": "r²SCAN+D4", "as_run": ["Our DFT code strained the relaxed crystal, in r²SCAN+D4."], "in_general": "The cell is strained slightly along each independent direction, its atoms are relaxed, and the elastic constants are read from the stresses, in the ground state's own method and magnetic order. The moduli are Hill's means for a dense polycrystal at 0 K. They say how a perfect crystal gives at first, and nothing of when it yields or breaks. Our DFT code, VASP or ABINIT gives the forces and stresses, and our own scripts fit the constants to them. Outside our DFT code they also relax the atoms, and they correct VASP's stress for its cutoff."}, "notes": ["Our DFT code strained the relaxed crystal, in r²SCAN+D4."], "values": {"bulk_modulus_in_GPa": 107, "shear_modulus_in_GPa": 58, "Young's_modulus_in_GPa": 148}, "structure": {"cell": {"a": 7.923, "b": 8.279, "c": 5.888}, "sites": [["Bi", "4g", 0.1723, 0.3311, 0], ["Ga", "4e", 0, 0, 0.2579], ["Ga", "4h", 0.1492, 0.6642, 0.5], ["O", "2d", 0, 0.5, 0.5], ["O", "4g", 0.148, 0.0693, 0], ["O", "4h", 0.1315, 0.094, 0.5], ["O", "8i", 0.131, 0.7935, 0.2426]], "relaxed_in": "r²SCAN+D4", "starting_structure": "a measured one from the Crystallography Open Database"}, "notes_on_the_results": {"notes": ["Elastic constants in GPa (atoms relaxed under strains of about 1%, x along a and y in the plane of a and b): C₁₁ = 146, C₁₂ = 81.0, C₁₃ = 63.5, C₂₂ = 169, C₂₃ = 72.8, C₃₃ = 226, C₄₄ = 69.5, C₅₅ = 47.0, C₆₆ = 78.8.", "A polycrystal, by Hill's mean: bulk modulus 107 GPa, shear modulus 58.4 GPa, Young's modulus 148 GPa, Poisson's ratio 0.27.", "A scan of these strained cells with the program dftd4 found no sharp step in D4."]}, "run_times": {"this_calculation": ["Our DFT code, r²SCAN+D4 relaxation in a fixed cell for the elastic constants, 7 runs (30 atoms, 48 k-points): from 11 s (2 steps) to 41 s (5 steps) on 16 vCPUs, summing to 2.7 min.", "dftd4, D4 dispersion coefficients under strain (30 atoms): 2 s on 4 vCPUs (AMD EPYC).", "Together these used 44 vCPU-minutes."]}}